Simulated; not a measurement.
{"step": "CNH* → CN* + H*", "face": "tetragonal MoSi₂(112)", "about": "Part of a network of reactions for the thermal atomic layer deposition of MoSi2 on itself. The slab was cut from the crystal at rev-vdW-DF2's lattice (a = 3.215, c = 7.867 Å), and is 8.3 Å thick, with its lowest 57% of atoms held and Si outermost. In rev-vdW-DF2 it had the lowest surface energy of 19 endings of 9 low-index faces that aren't polar, each in its smallest cell, at chemical potentials midway between those of the film's equilibria with its two neighbouring solids. In rev-vdW-DF2's tests of this slab with Cl, CO and an adatom, a finer k-mesh than the energies' moved an energy of adsorption by up to 0.02 eV (1.8%), a wider cell (where the site was the same) by 0.03 eV (2.3%), and more held layers by 0.09 eV (7.4%), where the percentages are of those energies' mean size. Its outer atoms shift off their symmetric places, in patterns that lie within 0.02 eV a cell of one another. The film is taken to be this form of the crystal, though it may grow in another, or be amorphous.", "method": "Plane-wave PAW DFT in our DFT code. rev-vdW-DF2 made the structures and vibrations, from starts that learned potentials proposed, and r²SCAN+rVV10, optB88-vdW and RPBE are single points on those structures. optB88-vdW is close kin to rev-vdW-DF2, so their agreement shows little, and RPBE has no dispersion, so it binds large fragments too weakly. A star marks what is adsorbed. Each fragment is alone in its cell on a clean face, where a film that grows is crowded and rough. Energies are electronic, with no zero-point energy unless they say so. The slab is Mo24Si60, with its lowest 48 atoms held, in a cell of 1.24 nm² by 25 Å, with a dipole correction. Its k-mesh is 2×2 shifted for structures and 3×3 for energies, which are extrapolated from a Gaussian smearing of 0.2 eV. Each energy had a search for lower electronic states. rev-vdW-DF2's also tested for a magnet, and the other methods have spin only where it found one. Wavenumbers are with the slab held still, so by the reduced mass the stretch of a bond to one of its atoms is too low, by up to about half where that atom is much the lighter. Reactants and products are each at their lowest found, and apart, from runs that aren't among those timed here. Atoms count as bonded within 1.22 times the sum of their covalent radii plus 0.1 Å, and hollows of different stacking aren't told apart.", "search": "The learned potential PET-MAD began 18 scans and 40 guesses with the bonds half made, and refined the lowest, which it also tried at 24 other places. Another learned potential climbed from 32 copies of the lowest tops. DFT tried 4 of the lowest paths, and a lower one may exist. Moves between sites and conformers are taken to be faster than the step. One calculator jumped between all these structures, which is the likely cause of any warning on its trajectory's energy.", "known_errors": ["Against 15 barriers of small molecules on Ru, Rh, Ir and NiAl, derived from measurements (three are those of functionals that match molecular beams, one of them RPBE), the mean absolute error was 0.41 eV (46% of the mean size) in rev-vdW-DF2, 0.50 (55%) in r²SCAN+rVV10, 0.35 (39%) in optB88-vdW and 0.16 (18%) in RPBE. On average rev-vdW-DF2 put the 7 from the gas 0.56 eV (77%) too low, the 5 splittings on the surface 0.29 eV (31%) too low and the 3 recombinations 0.28 eV (22%) too high. In rev-vdW-DF2, 29 differences between them of over 0.2 eV (0.87 on average) were 58% off, and 86% had the right sign. So rev-vdW-DF2 missed our pass mark (0.2 eV and 25%, with differences under 50% off and 85% right in sign). RPBE met it. Trends between faces are barely tested. No measured case had a halogen, a precursor or a large ligand, or was on Mo or a silicide.", "A random 162 steps were searched again on PET-MAD alone, about three times as hard and from another seed. In rev-vdW-DF2 its top was over 0.1 eV lower (about 14% of a typical barrier) in 24, and that much higher in 11. Only 10 of the lower ones were converged saddles that lead to the products, and those were at most 0.5 eV lower.", "As a test of the program alone, VASP made r²SCAN+rVV10 single points on the same structures for 1099 steps of smaller fragments without spin. Its barriers differed from our DFT code's by a mean 0.004 eV (0.6% of their mean size), and by at most 0.03."], "outcome": "The top is a saddle that was converged on DFT's forces, with a negative curvature along its mode. DFT relaxations from its two sides gave the structures before and after it. Those could stop at 0.05 eV/Å, so either may be a shelf and no true minimum.", "top_above_the_reactants_eV": {"rev-vdW-DF2": 1.18, "r²SCAN+rVV10": 1.3, "optB88-vdW": 1.13, "RPBE": 0.85, "range": "0.45 eV, 40% of their mean size (0.17 eV without RPBE)"}, "reaction_energy_eV": {"rev-vdW-DF2": -0.12, "r²SCAN+rVV10": -0.18, "optB88-vdW": -0.27, "RPBE": -0.63, "range": "0.51 eV, 170% of their mean size (0.15 eV without RPBE)", "signs": "agree"}, "rates": {"about": "By transition-state theory, at kT/h over the highest in free energy of the top and the two sides, with no tunnelling, diffusion or count of equivalent paths. Where two fragments meet, a constant is per site, and is to be multiplied by both coverages. The adsorbate's atoms vibrate harmonically on a rigid slab, with imaginary modes and those under 50 cm⁻¹ raised to that, which understates the entropy of what is loosely bound.", "°C": [200, 300, 400], "forward": {"rev-vdW-DF2_zero_point_change_to_the_top_eV": -0.21, "rev-vdW-DF2_prefactor_over_the_top_at_300_°C_per_s": "8.1e+13", "log10_rate_constant_per_s": {"rev-vdW-DF2": [3.4, 5.4, 6.7], "r²SCAN+rVV10": [2.2, 4.4, 5.9], "optB88-vdW": [4.0, 5.9, 7.2], "RPBE": [6.9, 8.3, 9.2], "range": [4.7, 3.9, 3.3], "range_without_RPBE": [1.8, 1.5, 1.3]}}, "backward": {"rev-vdW-DF2_zero_point_change_to_the_top_eV": -0.07, "rev-vdW-DF2_prefactor_over_the_top_at_300_°C_per_s": "1.2e+12", "log10_rate_constant_per_s": {"rev-vdW-DF2": [-1.1, 1.2, 2.8], "r²SCAN+rVV10": [-2.9, -0.3, 1.6], "optB88-vdW": [-2.1, 0.4, 2.2], "RPBE": [-3.0, -0.3, 1.5], "range": [1.9, 1.5, 1.3], "range_without_RPBE": [1.8, 1.5, 1.2]}}}, "in_rev-vdW-DF2": {"apart": {"CNH*": "C to 1 Mo and 2 Si; N to 1 Mo and 1 Si", "CN*": "C to 1 Si", "H*": "H to 1 Si"}, "along_the_path": {"before": {"eV_against_the_top_on_the_structures_mesh": -0.59, "parting_N2–H3_Å": 1.03, "bonded": "C to 2 Si"}, "top": {"eV_against_the_top_on_the_structures_mesh": 0.0, "parting_N2–H3_Å": 1.26, "bonded": "C to 1 Si; H to 1 Si"}, "after": {"eV_against_the_top_on_the_structures_mesh": -1.25, "parting_N2–H3_Å": 4.89, "bonded": "C to 1 Si; H to 1 Si"}}, "at_the_top": {"bonds_to_the_slab_Å": {"C1–Si(s)": [1.89], "H3–Si(s)": [1.88]}, "own_bonds_Å": {"C1–N2": 1.19, "N2–H3": 1.26}, "bader_charge_e": -0.72, "bader_charges_e": {"C1": 0.26, "N2": -1.17, "H3": 0.18}, "work_function_eV": {"clean": 4.58, "with_it": 4.85}, "largest_move_of_a_slab_atom_Å": 0.62, "wavenumbers_cm-1": "1045i 95 193 344 376 412 804 1091 1920", "structure_Å": "C1 0.00 0.00 1.67; N2 -0.60 0.80 2.33; H3 -1.46 1.51 1.74; Si(s) 0.71 -0.81 0.12; Si(s) -2.27 2.09 0.14"}}, "run_times": ["a search for a fragment's poses with the learned potential PET-MAD (87 atoms): 166 s on 16 vCPUs (AMD EPYC).", "a search for a step's saddles with the learned potential PET-MAD (87 atoms): 808 s on 16 vCPUs (AMD EPYC).", "rev-vdW-DF2 search for a saddle and its ends in our DFT code, with the learned potential PET-MAD choosing the steps, 2 runs (87 atoms): 538 to 1,210 s each on 16 vCPUs (AMD EPYC).", "rev-vdW-DF2 relaxation of a slab in our DFT code (84 atoms): 23 s on 16 vCPUs (AMD EPYC).", "rev-vdW-DF2 single point on a slab in our DFT code, with a search for lower electronic states, 3 runs (84 to 87 atoms): 16 to 205 s each on 16 vCPUs (AMD EPYC).", "r²SCAN+rVV10 single point on a slab in our DFT code, with a search for lower electronic states, 2 runs (84 to 87 atoms): 92 to 168 s each on 16 vCPUs (AMD EPYC).", "optB88-vdW single point on a slab in our DFT code, with a search for lower electronic states, 2 runs (84 to 87 atoms): 29 to 46 s each on 16 vCPUs (AMD EPYC).", "RPBE single point on a slab in our DFT code, with a search for lower electronic states, 2 runs (84 to 87 atoms): 30 to 41 s each on 16 vCPUs (AMD EPYC).", "searches for saddles and their ends with a learned potential, and not DFT (87 atoms): 28 s on one shared H100.", "rev-vdW-DF2 force constants of an adsorbate by finite differences in our DFT code (87 atoms): 243 s on 16 vCPUs (AMD EPYC)."]}